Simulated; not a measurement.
{"title": "On β-ZrF₄(-111), AlCl(CH₃)₂ hands one CH₃ to one Zr atom, and leaves with one of the surface's halogen atoms", "sort": "barrier of a ligand exchange", "process": "A model of a step in thermal atomic layer etching. Materials and reagents are varied systematically, so this pair needn't be a known or workable etch.", "equation": "F* + AlCl(CH₃)₂ → CH₃* + AlFCl(CH₃)", "notation": "A star marks what is bound to the surface. Each gas is the one written molecule, though some would condense or form dimers, as those of Al and Ga do strongly.", "surface": "β-ZrF₄(-111). The reacting atom is one of the top Zr atoms, chosen for its low coordination. It starts with 6 F as neighbours, of which 1 F is terminal. Only paths that hand the ligand to that atom were searched.", "series": [{"series": "On fluorides and fluorinated surfaces, AlCl(CH₃)₂ hands one CH₃ to a metal atom, and leaves with one of the surface's halogen atoms", "what_changes": "the surface", "here": "β-ZrF₄(-111)"}, {"series": "On surfaces of ZrF₄, AlCl(CH₃)₂ hands one CH₃ to a metal atom, and leaves with one of the surface's halogen atoms", "what_changes": "the face or the site", "here": "β-ZrF₄(-111)"}, {"series": "On β-ZrF₄(-111), a reagent hands one CH₃ to one Zr atom, and leaves with one of the surface's halogen atoms", "what_changes": "the reagent", "here": "AlCl(CH₃)₂"}], "method": {"slab": "The slab was cut from the crystal, at r²SCAN+rVV10's lattice, as a stoichiometric and nonpolar one whose ending the learned potential PET-MAD chose. Both its sides were relaxed in r²SCAN+rVV10 before its lowest atoms were held. For this record DFT relaxed all but the 40 held atoms of the slab's 135 (Zr₂₇F₁₀₈), in a periodic cell of 12.59 by 15.35 Å at 112° (1.80 nm²) that is 27.5 Å high.", "dft": "Plane-wave PAW DFT, with a cutoff of 570 eV (around which the plane waves fade out), the Γ point alone, Gaussian smearing of 0.02 eV and a dipole correction. Each gas is one molecule in a box, at the same cutoff. Structures were converged on r²SCAN+rVV10's own forces, to 0.03 eV/Å unless a doubt says otherwise, by our optimiser, in which a learned potential only chooses the next point. Each energy is then a single point with a search for lower electronic states, magnetic ones included. The values in HSE06-D3(BJ), rev-vdW-DF2, RPBE and ωB97M-V are such single points on r²SCAN+rVV10's structures, and not those methods' own minima or saddles. RPBE has no dispersion term, so can put a state that dispersion binds, as it does a large adsorbed molecule, far too high.", "search": "Paths were searched with the potential PET-MAD (PET-MAD-S 1.6, learned from r²SCAN without spin), with D3(BJ) added. From 30 choices of reacting atoms it relaxed 224 poses with the bonds half made, tried to climb from 44 of them to saddles, and drove the bonds from 20 other starts, and found 37 paths, repeats included. The choices were of these sorts: Al goes to a terminal F of the same Zr atom; Al goes to a terminal F that isn't bonded to that Zr atom; Al goes to a bridging F of the same Zr atom. 4 of the lowest paths were then tried in DFT. The record gives one that runs downhill from the gas if there is one, and otherwise the lowest, preferring those without side reactions. Each saddle has a negative curvature in DFT, and was followed down on both sides. A lower path, or another reaction altogether, may exist. Any barrier between the gas and the path's start wasn't searched for in DFT. Where a path's products lie above its saddle, it was ranked mostly by their energy in the potential. The potential also searched for deeper bound states, from about 30 starts in which the ligand had already passed. DFT relaxed the adsorbed complex from a given start, which was adapted from a like gas's structure on this face.", "zero_point_terms": "They are harmonic, from the vibrations of 17 atoms at and around the reacting bonds, with all the others held.", "warnings": "The optimiser's points go through the program's interface for dynamics, which can warn of a trajectory's energy whenever the search jumps to an unrelated structure. A real change of electronic state at a given structure shows against its single point, and is then listed as a doubt."}, "known_errors": ["This sort missed our check against the temperatures at which chlorosilanes begin to exchange Cl for F on fluoride powders, which tests only an order. Over 14 cases, the path's highest point over the free reagent in r²SCAN+rVV10 put 16 of 22 like pairs (73%) in the measured order, where the mark was 75% and chance gives 50%. No other reagent or sort of surface was tested. Si(CH₃)₄, which doesn't react, lay above SiCl₄ on 5 of the 5 fluorides that have both values, where the mark was 5 of 6. No single step's measured barrier was found.", "A search with twice the effort and another seed led DFT to a highest saddle or a product over 0.1 eV lower in 8 of 28 repeated cases (by up to 1.19 eV), and to another sort of outcome in 3. On bare oxides alone, it found a lower one in 4 of 7. A finer k-mesh changed 14 cases' energies by 0.003 eV on average (0.4% of their mean size), and by at most 0.01.", "Molecules and crystals passed our check of the changes between like cases, against measured or tabulated enthalpies, which include the vibrations that these energies lack. r²SCAN+rVV10's mean errors, with their shares of the enthalpies' mean size, were 0.17 eV (5%) for 19 sublimations of halides, 0.10 eV (9%) for 13 gaseous dimers and adducts, 0.31 eV (33%) for 9 gas reactions that each exchange two to four F for Cl (half of it from InF₃ alone) and 0.33 eV (35%) for 4 reactions that form gaseous acetylacetonates. In the first two groups its values mostly lie above the enthalpies. On r²SCAN+rVV10's structures the four shares were 4, 8, 50 and 52% in HSE06-D3(BJ); 11, 10, 39 and 46% in rev-vdW-DF2; 43, 42, 41 and 53% in RPBE; 4, 5, 35 and 24% in ωB97M-V.", "Energies are electronic ones, extrapolated to no smearing, with no zero-point, thermal or entropy terms and no spin–orbit coupling. They hold for this slab and coverage, and the slab's size wasn't varied for this case."], "doubts": ["Some of these results are doubtful; see the notes after them."], "reacting_bonds": {"site_and_mechanism": "Al goes to a terminal F of the same Zr atom", "bonds_to_form": ["C138–Zr17", "Al136–F112"], "bonds_to_break": ["Al136–C138"], "bonds_free_to_break_or_stay": ["F112–Zr17"]}, "outcome": "One saddle was found on the path. This path's largest rise is from the adsorbed complex to the products apart. Off this path, a larger rise is the leaving molecule's desorption (with any later settling of the surface), after the exchange, from the most strongly bound state that a separate search found.", "values": [{"quantity": "barrier", "definition": "The energy of the saddle less that of the adsorbed complex. The path itself starts 0.42 eV above the latter, and no barrier between those two was calculated.", "eV": {"r²SCAN+rVV10": 0.55, "HSE06-D3(BJ)": 0.67, "rev-vdW-DF2": 0.67, "RPBE": 0.7, "ωB97M-V": 0.59}, "agreement": "The slab's 4 methods with dispersion span 0.12 eV, or 22% of r²SCAN+rVV10's value.", "zero_point_term_to_add_eV": {"r²SCAN+rVV10": 0.0}}, {"quantity": "saddle's energy from the gas", "definition": "The energy of the saddle less that of the reactants apart. It's negative where the saddle lies below the gas's level.", "eV": {"r²SCAN+rVV10": -0.89, "HSE06-D3(BJ)": -0.73, "rev-vdW-DF2": -0.45, "RPBE": 0.8, "ωB97M-V": -0.81}, "agreement": "The slab's 4 methods with dispersion agree on the sign, and span 0.44 eV, or 49% of r²SCAN+rVV10's value. RPBE, without dispersion, has the opposite sign to r²SCAN+rVV10.", "zero_point_term_to_add_eV": {"r²SCAN+rVV10": 0.06}}, {"quantity": "reverse barrier", "definition": "The energy of the saddle less that of the path's end.", "eV": {"r²SCAN+rVV10": 0.43, "HSE06-D3(BJ)": 0.43, "rev-vdW-DF2": 0.45, "RPBE": 0.6, "ωB97M-V": 0.43}, "agreement": "The slab's 4 methods with dispersion span 0.02 eV, or 5% of r²SCAN+rVV10's value.", "zero_point_term_to_add_eV": {"r²SCAN+rVV10": -0.02}}, {"quantity": "largest rise", "definition": "Each method's own largest rise from one state to a later one, between the reactants and the products, among the path's states that it calculated. In r²SCAN+rVV10 it's from the adsorbed complex to the products apart.", "eV": {"r²SCAN+rVV10": 1.93, "HSE06-D3(BJ)": 1.91, "rev-vdW-DF2": 1.64, "RPBE": 0.8, "ωB97M-V": 1.9}, "agreement": "The slab's 4 methods with dispersion span 0.29 eV, or 15% of r²SCAN+rVV10's value.", "zero_point_term_to_add_eV": {"r²SCAN+rVV10": -0.09}}, {"quantity": "adsorption energy", "definition": "The energy of the adsorbed complex less that of the reactants apart. It's negative where the gas binds. That state is a chemically bound adduct, with Al136–F120 formed. Only places near the reacting sites were searched.", "eV": {"r²SCAN+rVV10": -1.44, "HSE06-D3(BJ)": -1.4, "rev-vdW-DF2": -1.12, "RPBE": 0.1, "ωB97M-V": -1.41}, "agreement": "The slab's 4 methods with dispersion agree on the sign, and span 0.32 eV, or 22% of r²SCAN+rVV10's value. RPBE, without dispersion, has the opposite sign to r²SCAN+rVV10.", "zero_point_term_to_add_eV": {"r²SCAN+rVV10": 0.07}}, {"quantity": "reaction energy", "definition": "The energy of the products apart less that of the reactants apart. It's negative where the step releases energy. The surface after was relaxed from this path's end, and may not be in its lowest form.", "eV": {"r²SCAN+rVV10": 0.49, "HSE06-D3(BJ)": 0.5, "rev-vdW-DF2": 0.53, "RPBE": 0.63, "ωB97M-V": 0.49}, "agreement": "The slab's 4 methods with dispersion agree on the sign, and span 0.04 eV, or 8% of r²SCAN+rVV10's value. RPBE, without dispersion, has the same sign as r²SCAN+rVV10.", "zero_point_term_to_add_eV": {"r²SCAN+rVV10": -0.02}}, {"quantity": "reaction energy before anything leaves", "definition": "The energy of the path's end less that of the reactants apart.", "eV": {"r²SCAN+rVV10": -1.32, "HSE06-D3(BJ)": -1.17, "rev-vdW-DF2": -0.9, "RPBE": 0.2, "ωB97M-V": -1.24}, "agreement": "The slab's 4 methods with dispersion agree on the sign, and span 0.42 eV, or 32% of r²SCAN+rVV10's value. RPBE, without dispersion, has the opposite sign to r²SCAN+rVV10.", "zero_point_term_to_add_eV": {"r²SCAN+rVV10": 0.08}}, {"quantity": "desorption energy of what leaves", "definition": "The energy of the products apart less that of the path's end. It includes the surface's relaxation afterwards, and no barrier to it was searched for.", "eV": {"r²SCAN+rVV10": 1.81, "HSE06-D3(BJ)": 1.67, "rev-vdW-DF2": 1.42, "RPBE": 0.44, "ωB97M-V": 1.73}, "agreement": "The slab's 4 methods with dispersion agree on the sign, and span 0.39 eV, or 22% of r²SCAN+rVV10's value. RPBE, without dispersion, has the same sign as r²SCAN+rVV10.", "zero_point_term_to_add_eV": {"r²SCAN+rVV10": -0.1}}, {"quantity": "energy of the deepest bound state that a separate search found", "definition": "From the reactants apart. The potential proposed it, and DFT relaxed it. The way into it wasn't calculated. In it the exchange is done, and the molecule that is to leave is still adsorbed. It has the bonds Zr5–Cl137 2.93, Zr17–F112 2.19, Zr17–C138 2.18, F112–Al136 1.75, F120–Al136 1.77, Al136–Cl137 2.17 and Al136–C142 1.91 Å.", "eV": {"r²SCAN+rVV10": -1.75, "HSE06-D3(BJ)": -1.59, "rev-vdW-DF2": -1.27, "RPBE": -0.01, "ωB97M-V": -1.69}, "agreement": "The slab's 4 methods with dispersion agree on the sign, and span 0.48 eV, or 27% of r²SCAN+rVV10's value."}, {"quantity": "rise from that state", "definition": "The energy of the leaving gas and the surface after the step, less that state's. It is the leaving molecule's desorption (with any later settling of the surface), after the exchange, from the most strongly bound state that a separate search found. It matters only if the molecule reaches that state. The other values count from the path's own states.", "eV": {"r²SCAN+rVV10": 2.24, "HSE06-D3(BJ)": 2.09, "rev-vdW-DF2": 1.79, "RPBE": 0.65, "ωB97M-V": 2.18}, "agreement": "The slab's 4 methods with dispersion span 0.45 eV, or 20% of r²SCAN+rVV10's value."}], "rate_constants": {"about": "log₁₀ of rates in s⁻¹ over one saddle at one site, by harmonic transition-state theory. Each takes its method's energies, and r²SCAN+rVV10's quantum vibrations of the atoms that the zero-point terms cover, with those under 50 cm⁻¹ raised to that. The spread is that of the methods with dispersion. It isn't the whole error, since tunnelling, other paths, anharmonic motion and the other atoms' entropy are left out. None is given where a barrier is too low for the theory, or from a molecule that the method binds by under 3kT. They haven't been checked against measurements, and aren't rates of growth or etching.", "tables": [{"of": "From the gas over the saddle. It's for a free site and an ideal gas at 1 Torr, and holds while adsorbed molecules mostly desorb again. None is given where they would mostly fill the site. The products lie above this saddle, so the whole step can be far slower.", "rates": [{"celsius": 150, "log10_per_second": {"r²SCAN+rVV10": null, "HSE06-D3(BJ)": null, "rev-vdW-DF2": 2.9, "RPBE": -12.0, "ωB97M-V": null}}, {"celsius": 250, "log10_per_second": {"r²SCAN+rVV10": null, "HSE06-D3(BJ)": null, "rev-vdW-DF2": 2.1, "RPBE": -10.0, "ωB97M-V": null}}, {"celsius": 350, "log10_per_second": {"r²SCAN+rVV10": null, "HSE06-D3(BJ)": 3.8, "rev-vdW-DF2": 1.5, "RPBE": -8.6, "ωB97M-V": 4.5}}]}, {"of": "From the adsorbed complex over the saddle. The molecule can desorb instead, so this doesn't rank gases by how readily they react. The products lie above this saddle, so the whole step can be far slower.", "rates": [{"celsius": 150, "log10_per_second": {"r²SCAN+rVV10": 5.7, "HSE06-D3(BJ)": 4.2, "rev-vdW-DF2": 4.3, "RPBE": null, "ωB97M-V": 5.1}, "spread_in_decades": 1.5}, {"celsius": 250, "log10_per_second": {"r²SCAN+rVV10": 6.9, "HSE06-D3(BJ)": 5.7, "rev-vdW-DF2": 5.8, "RPBE": null, "ωB97M-V": 6.5}, "spread_in_decades": 1.2}, {"celsius": 350, "log10_per_second": {"r²SCAN+rVV10": 7.7, "HSE06-D3(BJ)": 6.7, "rev-vdW-DF2": 6.8, "RPBE": null, "ωB97M-V": 7.4}, "spread_in_decades": 1.0}]}, {"of": "Backwards from the path's end over the saddle. The molecule can desorb instead, so this doesn't rank gases by how readily they react.", "rates": [{"celsius": 150, "log10_per_second": {"r²SCAN+rVV10": 7.9, "HSE06-D3(BJ)": 7.9, "rev-vdW-DF2": 7.7, "RPBE": 5.9, "ωB97M-V": 8.0}, "spread_in_decades": 0.3}, {"celsius": 250, "log10_per_second": {"r²SCAN+rVV10": 8.9, "HSE06-D3(BJ)": 8.9, "rev-vdW-DF2": 8.7, "RPBE": 7.2, "ωB97M-V": 8.9}, "spread_in_decades": 0.2}, {"celsius": 350, "log10_per_second": {"r²SCAN+rVV10": 9.6, "HSE06-D3(BJ)": 9.5, "rev-vdW-DF2": 9.4, "RPBE": 8.2, "ωB97M-V": 9.6}, "spread_in_decades": 0.2}]}]}, "notes": ["The potential also found a route to the products apart with no saddle, whose top it puts at +0.3 eV, so the gas may be able to leave without crossing this one.", "The bond Al136–F112 is already made at the path's start, so the reagent is chemically bound there, and any barrier to that bond's forming is unknown."], "states": {"about": "All of these are r²SCAN+rVV10's, unless a key names another method. An atom's number is its place in the cell, and a bonded neighbour is any atom within about 1.3 times the sum of the covalent radii, which at a saddle can be a mere contact. Energies count from the surface before the step, with any arriving gas far away. An imaginary wavenumber is from DFT's curvature along a direction that the optimiser's model gave, so its size is a lower limit. Stiff vibrations are the harmonic ones above 1300 cm⁻¹, of the atoms around the reacting bonds alone. A slab's gap and edges are those of the whole thin slab at its k-points, surface states and underside included, so they aren't the material's own. Where a molecule has no bound empty level, its LUMO is a state of its box. The dipole is the whole cell's, and is positive where its positive end is on top.", "in_order": [{"state": "the surface before the step", "is": "a minimum", "lengths_Å": {"F112–Zr17": 1.88}, "bonded_neighbours_Å": {"Zr17": "F112 1.88, F49 1.99, F70 2.06, F61 2.09, F73 2.10, F77 2.11", "F112": "Zr17 1.88"}, "bader_charges_e": {"Zr17": 2.89, "F112": -0.66}, "gap_eV": {"r²SCAN+rVV10": 5.53, "HSE06-D3(BJ)": 7.03}, "band_edges_from_the_vacuum_eV": {"r²SCAN+rVV10": {"highest_filled": -10.1, "lowest_empty": -4.57}, "HSE06-D3(BJ)": {"highest_filled": -11.23, "lowest_empty": -4.21}}, "dipole_e_Å": 0.5}, {"state": "the arriving gas", "is": "a molecule of AlC₂H₆Cl", "lengths_Å": {"Al136–C138": 1.94}, "bonded_neighbours_Å": {"Al136": "C142 1.94, C138 1.94, Cl137 2.11", "C138": "H139 1.09, H141 1.09, H140 1.09, Al136 1.94"}, "bader_charges_e": {"Al136": 2.36, "C138": -0.77}, "homo_lumo_gap_eV": {"r²SCAN+rVV10": 5.82, "HSE06-D3(BJ)": 6.49}}, {"state": "the adsorbed complex", "is": "a minimum off the path, the lowest that was found with the gas whole, which may lie at another site", "energy_eV": -1.44, "lengths_Å": {"Al136–C138": 1.94, "Al136–F120": 1.82, "Cl137–Zr5": 2.65}, "bonded_neighbours_Å": {"Zr5": "F118 1.87, F106 2.06, F99 2.07, F40 2.10, F98 2.39, F49 2.39, F42 2.40, Cl137 2.65", "F120": "Al136 1.82, Zr20 2.10", "Al136": "F120 1.82, C142 1.94, C138 1.94, Cl137 2.29", "Cl137": "Al136 2.29, Zr5 2.65", "C138": "H140 1.09, H141 1.09, H139 1.09, Al136 1.94"}, "bader_charges_e": {"Zr5": 2.86, "F120": -0.84, "Al136": 2.43, "Cl137": -0.74, "C138": -0.74, "sum over the atoms from the gas": 0.19}, "gap_eV": {"r²SCAN+rVV10": 2.58, "HSE06-D3(BJ)": 3.59}, "dipole_e_Å": 0.52, "other_bonds_since_the_reactants": "Zr5–Cl137 and F120–Al136 formed"}, {"state": "the path's start", "is": "a minimum", "energy_eV": -1.02, "lengths_Å": {"C138–Zr17": 2.45, "Al136–F112": 1.83, "Al136–C138": 2.16, "F112–Zr17": 2.11}, "other_bonds_since_the_reactants": "Zr10–Cl137 and F110–Al136 formed, and Zr5–F49 parted"}, {"state": "the saddle", "is": "a saddle", "energy_eV": -0.89, "lengths_Å": {"C138–Zr17": 2.3, "Al136–F112": 1.76, "Al136–C138": 2.74, "F112–Zr17": 2.18}, "angles_deg": {"Al136–C138–Zr17": 81, "F112–Zr17–C138": 72, "C138–Al136–F112": 67, "Zr17–F112–Al136": 112}, "imaginary_wavenumber_per_cm": 94, "bonded_neighbours_Å": {"Zr17": "F49 1.94, F73 2.13, F77 2.14, F70 2.15, F61 2.16, F112 2.18, C138 2.30", "F112": "Al136 1.76, Zr17 2.18", "Al136": "F112 1.76, F110 1.77, C142 1.92, Cl137 2.29", "C138": "H141 1.09, H140 1.10, H139 1.10, Zr17 2.30"}, "bader_charges_e": {"Zr17": 2.76, "F112": -0.85, "Al136": 2.5, "C138": -0.5}, "gap_eV": {"r²SCAN+rVV10": 3.27, "HSE06-D3(BJ)": 4.3}, "dipole_e_Å": 1.01, "other_bonds_since_the_reactants": "Zr10–Cl137 and F110–Al136 formed"}, {"state": "the path's end", "is": "a minimum", "energy_eV": -1.32, "lengths_Å": {"C138–Zr17": 2.2, "Al136–F112": 1.73, "Al136–C138": 3.96, "F112–Zr17": 2.22}, "bonded_neighbours_Å": {"Zr17": "F49 2.07, F70 2.10, F61 2.13, F77 2.13, F73 2.19, F112 2.22, C138 2.20", "F112": "Al136 1.73, Zr17 2.22", "Al136": "F110 1.73, F112 1.73, C142 1.91, Cl137 2.23", "C138": "H141 1.09, H140 1.10, H139 1.10, Zr17 2.20"}, "bader_charges_e": {"Zr17": 2.72, "F112": -0.86, "Al136": 2.5, "C138": -0.43}, "gap_eV": {"r²SCAN+rVV10": 2.95, "HSE06-D3(BJ)": 4.01}, "dipole_e_Å": 1.12, "other_bonds_since_the_reactants": "Zr10–Cl137 and F110–Al136 formed, and Zr10–F115 parted"}, {"state": "the surface after the step", "is": "a minimum", "lengths_Å": {"C138–Zr17": 2.18}, "stiff_vibrations_per_cm": [1393, 1412, 2970, 3068, 3105], "bonded_neighbours_Å": {"Zr17": "F49 1.98, F70 2.06, F73 2.10, F61 2.14, F77 2.16, C138 2.18", "C138": "H140 1.09, H141 1.09, H139 1.10, Zr17 2.18"}, "bader_charges_e": {"Zr17": 2.73, "C138": -0.53}, "gap_eV": {"r²SCAN+rVV10": 3.2, "HSE06-D3(BJ)": 4.27}, "band_edges_from_the_vacuum_eV": {"r²SCAN+rVV10": {"highest_filled": -7.51, "lowest_empty": -4.31}, "HSE06-D3(BJ)": {"highest_filled": -8.21, "lowest_empty": -3.94}}, "dipole_e_Å": 0.75}, {"state": "the leaving gas", "is": "a molecule of AlCH₃ClF", "lengths_Å": {"Al136–F112": 1.64}, "stiff_vibrations_per_cm": [1442, 1445, 3035, 3101, 3124], "bonded_neighbours_Å": {"F112": "Al136 1.64", "Al136": "F112 1.64, C142 1.92, Cl137 2.09"}, "bader_charges_e": {"F112": -0.89, "Al136": 2.44}, "homo_lumo_gap_eV": {"r²SCAN+rVV10": 6.88, "HSE06-D3(BJ)": 7.4}}]}, "structures": {"about": "Positions in Å of the reacting groups and the atoms that hold them, with the vacuum along +z. The minima and saddles are r²SCAN+rVV10's. The slab is periodic in its plane, so two bonded atoms may be printed a cell apart.", "the path's start": "Zr10 4.08 5.79 14.09; Zr17 1.26 2.77 14.86; F49 -0.20 1.59 15.20; F61 -0.20 4.29 14.39; F70 2.41 1.06 14.34; F73 2.53 4.33 14.23; F77 0.89 2.70 12.81; F110 4.43 4.48 15.72; F112 2.88 2.56 16.19; Al136 3.02 4.25 16.86; Cl137 2.80 6.55 16.22; C138 0.87 4.14 16.85; H139 0.10 3.35 16.88; H140 1.10 4.20 17.92; H141 0.35 5.07 16.59; C142 3.69 4.20 18.68; H143 3.43 3.26 19.17; H144 4.78 4.30 18.71; H145 3.28 5.01 19.28", "the saddle": "Zr10 4.08 5.74 14.05; Zr17 1.19 2.74 14.84; F49 -0.35 1.55 14.88; F61 -0.17 4.34 14.31; F70 2.42 1.03 14.42; F73 2.59 4.22 14.25; F77 0.88 2.75 12.73; F110 4.59 4.47 15.75; F112 2.88 2.64 16.22; Al136 3.27 4.22 16.90; Cl137 2.66 6.32 16.24; C138 0.57 3.75 16.82; H139 -0.10 2.94 17.14; H140 1.19 3.91 17.72; H141 -0.04 4.64 16.69; C142 3.72 4.15 18.77; H143 3.72 3.13 19.15; H144 4.71 4.57 18.93; H145 3.02 4.73 19.38", "the path's end": "Zr10 4.06 5.55 14.02; Zr17 1.01 2.66 14.87; F49 -0.57 1.37 14.53; F61 -0.10 4.43 14.42; F70 2.37 1.08 14.58; F73 2.56 4.09 14.27; F77 0.74 2.72 12.75; F110 4.68 4.27 15.71; F112 2.48 2.99 16.50; Al136 3.56 4.23 17.03; Cl137 2.77 6.19 16.35; C138 -0.16 2.91 16.72; H139 0.08 2.04 17.36; H140 0.14 3.82 17.25; H141 -1.23 2.93 16.53; C142 4.18 4.05 18.84; H143 4.66 3.08 19.00; H144 4.90 4.83 19.09; H145 3.35 4.12 19.55", "the deeper bound state": "Zr5 -2.63 0.71 13.98; Zr17 1.10 2.61 14.86; F49 -0.74 1.63 14.66; F61 -0.16 4.32 14.37; F70 2.63 1.17 14.51; F73 2.74 3.91 14.38; F77 0.83 2.73 12.72; F112 0.96 0.99 16.32; F120 0.91 -1.02 14.54; Al136 0.53 -0.71 16.24; Cl137 -1.64 -0.84 16.27; C138 1.12 3.73 16.73; H139 1.95 3.34 17.34; H140 1.25 4.81 16.62; H141 0.18 3.53 17.26; C142 1.48 -1.76 17.52; H143 1.22 -2.82 17.46; H144 2.56 -1.69 17.39; H145 1.25 -1.42 18.54"}, "notes_on_the_results": {"doubts": ["The path's start lies 0.42 eV above the adsorbed complex. No path up to it was converged, so a higher saddle may lie there.", "In the adsorbed complex, from which the barrier counts, the gas is bonded to Zr5 and F120 and not to the reacting site. In r²SCAN+rVV10 0.42 eV of that value is its move from there to the path's start."]}, "run_times": ["search for a molecule's low forms with the learned potential OrbMol-v2, 2 runs (7 to 10 atoms): 16 to 21 s each on 8 vCPUs (AMD EPYC).", "search for the step's paths with the learned potential PET-MAD and D3(BJ) (145 atoms): 9,069 s on 16 vCPUs (AMD EPYC).", "r²SCAN+rVV10 relaxation, with the learned potential PET-MAD choosing the steps, 18 runs (135 to 145 atoms): 48 to 628 s each on 16 vCPUs (AMD EPYC, AMD EPYC 9755, Intel Xeon).", "r²SCAN+rVV10 single point, with a search for lower electronic states, 21 runs (135 to 145 atoms): 111 to 631 s each on 16 vCPUs (AMD EPYC, AMD EPYC 9755, Intel Xeon).", "r²SCAN+rVV10 relaxation of a molecule in the DFT code, with the learned potential PET-MAD choosing the steps, 3 runs (7 to 10 atoms): 19 to 35 s each on 8 vCPUs (AMD EPYC, Intel Xeon).", "r²SCAN+rVV10 single point of a molecule in the DFT code, with a search for lower electronic states, 5 runs (7 to 10 atoms): 25 to 54 s each on 8 vCPUs (AMD EPYC, AMD EPYC 9755).", "r²SCAN+rVV10 search for saddles and their ends in the DFT code, with the learned potential PET-MAD choosing the steps (145 atoms): 16,081 s on 16 vCPUs (Intel Xeon).", "rev-vdW-DF2 single point of a molecule in the DFT code, with a search for lower electronic states, 4 runs (7 to 10 atoms): 18 to 37 s each on 8 vCPUs (AMD EPYC, AMD EPYC 9755).", "RPBE single point of a molecule in the DFT code, with a search for lower electronic states, 4 runs (7 to 10 atoms): 10 to 24 s each on 8 vCPUs (AMD EPYC, AMD EPYC 9755).", "HSE06-D3(BJ) single point of a molecule in the DFT code, with a search for lower electronic states, 4 runs (7 to 10 atoms): 24 to 42 s each on 8 vCPUs (AMD EPYC, AMD EPYC 9755).", "ωB97M-V single point of a molecule in the DFT code, with a search for lower electronic states, 2 runs (7 to 10 atoms): 50 to 77 s each on 8 vCPUs (AMD EPYC, AMD EPYC 9755).", "rev-vdW-DF2 single point, with a search for lower electronic states, 5 runs (135 to 145 atoms): 48 to 175 s each on 16 vCPUs (AMD EPYC, AMD EPYC 9755, Intel Xeon).", "RPBE single point, with a search for lower electronic states, 5 runs (135 to 145 atoms): 36 to 301 s each on 16 vCPUs (AMD EPYC, AMD EPYC 9755, Intel Xeon).", "HSE06-D3(BJ) single point, with a search for lower electronic states, 2 runs (135 to 138 atoms): 593 to 883 s each on 16 vCPUs (AMD EPYC, Intel Xeon).", "ωB97M-V single point, with a search for lower electronic states (135 atoms): 2,100 s on 16 vCPUs (AMD EPYC).", "rev-vdW-DF2 single points on 4 structures in the DFT code, with a search for lower electronic states (145 atoms): 651 s on 16 vCPUs (Intel Xeon).", "RPBE single points on 4 structures in the DFT code, with a search for lower electronic states (145 atoms): 590 s on 16 vCPUs (Intel Xeon).", "HSE06-D3(BJ) single points on 4 structures in the DFT code, with a search for lower electronic states (145 atoms): 98 s on one H100.", "ωB97M-V single points on 4 structures in the DFT code, with a search for lower electronic states (145 atoms): 264 s on one H100.", "r²SCAN+rVV10 force constants by finite differences in the DFT code, 6 runs (135 to 145 atoms): 737 to 4,336 s each on 16 vCPUs (AMD EPYC, AMD EPYC 9755, Intel Xeon).", "r²SCAN+rVV10 force constants by finite differences in the DFT code, 2 runs (7 to 10 atoms): 240 to 241 s each on 8 vCPUs (AMD EPYC, AMD EPYC 9755).", "search for bound states with the learned potential PET-MAD and D3(BJ), 2 runs (145 atoms): 513 to 742 s each on 16 vCPUs (AMD EPYC, AMD EPYC 9755).", "HSE06-D3(BJ) single point, with a search for lower electronic states, 2 runs (145 atoms): 23 to 31 s each on one H100.", "ωB97M-V single point, with a search for lower electronic states, 3 runs (135 to 145 atoms): 58 to 77 s each on one H100.", "HSE06-D3(BJ) single point, with a search for lower electronic states (135 atoms): 21 s on one H200.", "search for low forms with the learned potential PET-MAD and D3(BJ) (138 atoms): 1,819 s on 16 vCPUs (AMD EPYC).", "a run of the DFT code that needed more memory (138 atoms): 960 s on 16 vCPUs (AMD EPYC).", "ωB97M-V single point, with a search for lower electronic states (138 atoms): 2,432 s on 32 vCPUs (AMD EPYC 9755).", "r²SCAN+rVV10 relaxation of a molecule in the DFT code, with the learned potential OrbMol-v2 choosing the steps, 2 runs (7 to 10 atoms): 19 to 20 s each on 16 vCPUs (AMD EPYC).", "a run of the DFT code that needed more memory, 2 runs (7 to 10 atoms): 33 to 47 s each on 8 vCPUs (AMD EPYC).", "ωB97M-V single point of a molecule in the DFT code, with a search for lower electronic states, 2 runs (7 to 10 atoms): 16 to 17 s each on one H200."]}